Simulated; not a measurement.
{"formula": "BaZnF4", "space_group": "I4/mcm", "property": "electric field gradients and quadrupole couplings", "method": {"name": "r²SCAN", "program": "dft", "known_error": "In our tests on 74 crystals, 83 quadrupole couplings of various elements lay typically 10% from the measured ones, and within 25% four times in five, though small ones can be far off."}, "notes": ["The gradients are for atoms at rest. Vzz is the tensor's principal value of largest size. A coupling is the size of eQVzz/h, for the isotope's tabulated quadrupole moment Q (Stone, IAEA, INDC(NDS)-0833, 2021).", "The remaining notes are on the crystal's structure and ground state.", "The gap of a halide in r²SCAN is typically 25 to 35% too narrow, by our tests."], "caution": "The crystal's structure or ground state is in some doubt; see the notes after the results.", "values": {"sites": {"Ba": {"Vzz_1e21_V_per_m2": 2.22, "asymmetry": 0.0, "isotope": "137Ba", "quadrupole_coupling_size_MHz": 12.7, "highest_NQR_line_MHz": 6.35}, "Zn": {"Vzz_1e21_V_per_m2": 16.9, "asymmetry": 0.05, "Vzz_axis": "at right angles to c", "isotope": "67Zn", "quadrupole_coupling_size_MHz": 49.8, "highest_NQR_line_MHz": 14.9}, "F": {"Vzz_1e21_V_per_m2": 6.61, "asymmetry": 0.27}}}, "structure": {"cell": {"a": 5.925, "c": 11.26}, "sites": [["Ba", "4a", 0, 0, 0.25], ["Zn", "4d", 0, 0.5, 0], ["F", "16l", 0.168, 0.668, 0.1187]], "relaxed_in": "r²SCAN", "starting_structure": "a calculated one from the Open Quantum Materials Database"}, "ground_state": {"method": "r²SCAN", "program": "dft", "energy_above_hull_meV_per_atom": 104, "magnetic_order": "none"}, "notes_on_the_results": {"notes": ["Among the atoms of Zn, Vzz lies along 2 different directions.", "The remaining notes are on the crystal's structure and ground state.", "Another structure of this formula, a measured one (COD 2104455) in space group Cmc2_1, lies 102 meV per atom below the crystal."]}, "run_times": {"this_property": ["r²SCAN single point with electric field gradients (12 atoms, 200 k-points): 9 s on 4 vCPUs (AMD EPYC)."]}}